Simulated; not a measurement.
{"material": "K(110) on HfO₂(111) (baddeleyite structure)", "family": "metal films on oxides and halides", "design": {"metal": "K(110)", "substrate": "HfO2(111)"}, "interface": "K(110) on HfO₂(111) (baddeleyite structure)", "metal_structure": "bcc", "model": "A clean film on a clean face, at 0 K. It is strained to a common cell with at least six of its atoms to a layer, and never to a smaller one or a multiple of that, even where the two lattices match, so it usually meets the face at many different sites. The work of adhesion is the work to part them, or twice the metal's surface energy if that is less. The contact angle follows from it by the Young–Dupré equation.", "method": "r²SCAN+rVV10 with PAW at 450 eV, in the DFT code. The learned potential PET-MAD searched for the face's reconstruction and the film's placing, and DFT relaxed the lowest that it found, with the ceramic's lower half held and the film's outer layers rigid. There is no dipole correction. Each material's crystal and surface energy, and an insulator's band edges, were calculated once beforehand, and aren't among this design's timed runs.", "check_against_measurements": {"summary": "The work of adhesion was compared with published wetting, mostly read at second hand (Harding 1970, Ogino 1973, Li 1992, Gladkikh 2015, and others). Nearly all is of liquid drops, whose works were divided by 0.78, the median ratio of the liquids' measured tensions to the calculated surface energies. On 46 pairs, changes were 0.73 J/m² off, against 0.84 for predicting none, but changes of substrate alone were no better than predicting none, and Fe, Co and Ni on silica came out about 1 J/m² too low. So the least change is supported only for a change of metal. A single contact angle, fitted to all pairs, does better, at 0.60. Pairs that reacted in the laboratory were left out, though some are allowed here, such as Ti on MgO. The angle was not scored, and the height and the barrier are unchecked. Three pairs that were found later, on Y₂O₃ and BaTiO₃, were missed by 0.4 to 0.6 J/m², and leave those figures nearly as they are. Only 16 of the listed crystals were compared, so the rest are unchecked, as are films of Sb, Bi and compounds.", "properties": {"work of adhesion": {"bar": "missed, with an error in a change of 0.73 J/m² where at most 0.45 was allowed, and 73% of signs right where 80% were needed", "least_change_taken_as_resolved": "0.8 J/m²"}}, "failed": {"a work of adhesion's change between two substrates": "an error in a change of 0.68 J/m², against a bar of 0.45 and 0.60 for predicting no change"}}, "known_limit": "The work to part is the strained film's, while the metal's surface energy is the unstrained one. The contact angle, the cap on the work of adhesion and any interface energy therefore mix the two, and may be biased where the strain changes the film's area by over 5%, as it does in this cell. The size of that bias wasn't calculated.", "warnings": ["A barrier below about 1 eV may be no barrier at all, since r²SCAN's Fermi level stops near its own conduction edge, which lies up to 0.8 eV below HSE06's."], "caution": "Some of these results are doubtful; see the notes after them.", "work_of_adhesion_J_per_m2": 0.26, "work_to_part_J_per_m2": 0.37, "work_to_part_before_sides_relax_J_per_m2": 0.54, "work_to_part_by_PET_MAD_J_per_m2": 0.52, "given_back_as_sides_relax_J_per_m2": {"film": 0.08, "ceramic": 0.08}, "contact_angle_degrees": 0, "metal_surface_energy_J_per_m2": 0.13, "ceramic_surface_energy_mean_of_both_faces_J_per_m2": 1.7, "first_layer_above_highest_ceramic_atom_angstrom": 2.07, "first_layer_to_nearest_ceramic_atom": {"K–O": {"least_angstrom": 2.65, "mean_angstrom": 2.77, "film_atoms": 7, "film_atoms_near_the_least": 7, "near_means_within_angstrom": 0.35}, "K–Hf": {"least_angstrom": 3.49, "mean_angstrom": 3.7, "film_atoms": 7, "film_atoms_near_the_least": 6, "near_means_within_angstrom": 0.35}}, "in_the_top_angstrom_of_a_cell_of_the_bare_face": "4 O and 1 Hf", "area_angstrom2": 146.1, "film_principal_strains": [0.0539, -0.0035], "angle_as_laid_between_film_shortest_in_plane_bond_and_face_shortest_repeat_degrees": 24.0, "k_mesh": [3, 2, 1], "electron_barrier_with_HSE06_edges_eV": 0.49, "ceramic_HSE06_gap_on_its_mesh_eV": 5.71, "barrier_range_over_the_middle_atoms_eV": 0.9, "barrier_definition": "The bulk's HSE06 conduction edge, lined up on the electrostatic potential at the slab's middle atoms, less the slab's r²SCAN+rVV10 Fermi level. The range is the span of those atoms' line-ups. That span is between single sites of a thin, relaxed slab, and isn't the mean's error. In 173 test designs the innermost atoms alone moved the mean by at most about 0.25 eV.", "bulk_HSE06_and_r2SCAN_edges_seconds_on_16_CPUs": 60, "crystals": ["HfO₂ is indexed in P21/c, with a = 5.092 Å, b = 5.184 Å, c = 5.259 Å, β = 99.3°, as DFT relaxed it."], "structure_relaxed_by_PET_MAD": {"cell_angstrom": [[4.165, 6.702, 0.0], [-17.634, 6.702, 0.0], [0.0, 0.0, 32.484]], "elements": ["O", "O", "O", "O", "O", "O", "O", "O", "O", "O", "O", "O", "Hf", "Hf", "Hf", "Hf", "Hf", "Hf", "Hf", "Hf", "Hf", "Hf", "Hf", "Hf", "O", "O", "O", "O", "O", "O", "O", "O", "O", "O", "O", "O", "O", "O", "O", "O", "O", "O", "O", "O", "O", "O", "O", "O", "Hf", "Hf", "Hf", "Hf", "Hf", "Hf", "Hf", "Hf", "Hf", "Hf", "Hf", "Hf", "O", "O", "O", "O", "O", "O", "O", "O", "O", "O", "O", "O", "O", "O", "O", "O", "O", "O", "O", "O", "O", "O", "O", "O", "Hf", "Hf", "Hf", "Hf", "Hf", "Hf", "Hf", "Hf", "Hf", "Hf", "Hf", "Hf", "O", "O", "O", "O", "O", "O", "O", "O", "O", "O", "O", "O", "K", "K", "K", "K", "K", "K", "K", "K", "K", "K", "K", "K", "K", "K", "K", "K", "K", "K", "K", "K", "K", "K", "K", "K", "K", "K", "K", "K"], "positions_angstrom": [[-7.062, 10.242, 5.5], [-14.328, 10.242, 5.5], [-3.96, 3.54, 5.5], [-11.429, 9.566, 5.762], [-1.061, 2.864, 5.762], [-4.162, 9.566, 5.762], [-13.52, 5.406, 5.832], [1.013, 5.406, 5.832], [-6.254, 5.406, 5.832], [-12.822, 12.924, 6.024], [-2.454, 6.222, 6.024], [-9.721, 6.222, 6.024], [-11.572, 5.24, 6.432], [2.962, 5.24, 6.432], [-4.305, 5.24, 6.432], [-11.107, 11.533, 6.506], [-0.739, 4.831, 6.506], [-8.006, 4.831, 6.506], [-6.043, 9.004, 6.684], [-13.31, 9.004, 6.684], [-2.942, 2.302, 6.684], [-10.001, 8.27, 6.77], [0.366, 1.568, 6.77], [-2.735, 8.27, 6.77], [-4.638, 7.376, 7.08], [-11.905, 7.376, 7.08], [-1.537, 0.674, 7.08], [-7.951, 8.268, 7.152], [-15.217, 8.268, 7.152], [-0.684, 8.268, 7.152], [-9.922, 4.088, 7.614], [-13.024, 10.79, 7.614], [-2.656, 4.088, 7.614], [-10.074, 10.128, 7.744], [0.294, 3.426, 7.744], [-6.973, 3.426, 7.744], [-15.027, 5.786, 8.302], [-0.493, 5.786, 8.302], [-7.76, 5.786, 8.302], [-12.094, 5.121, 8.471], [2.439, 5.121, 8.471], [-4.828, 5.121, 8.471], [-9.937, 7.608, 8.705], [0.431, 0.906, 8.705], [-2.67, 7.608, 8.705], [-6.028, 8.54, 8.887], [-13.294, 8.54, 8.887], [-2.926, 1.838, 8.887], [-7.93, 7.572, 9.251], [-15.197, 7.572, 9.251], [-0.664, 7.572, 9.251], [-4.538, 7.081, 9.336], [-11.804, 7.081, 9.336], [2.729, 7.081, 9.336], [-9.787, 11.113, 9.484], [0.58, 4.411, 9.484], [-6.686, 4.411, 9.484], [-6.392, 10.619, 9.578], [-13.655, 10.619, 9.574], [-3.294, 3.916, 9.575], [-8.235, 9.644, 10.002], [-15.498, 9.647, 9.99], [-5.131, 2.942, 10.008], [-11.649, 10.622, 10.189], [-1.289, 3.909, 10.192], [-8.549, 3.922, 10.193], [-13.654, 6.368, 10.388], [0.88, 6.366, 10.378], [-6.387, 6.363, 10.388], [-10.756, 5.697, 10.578], [-13.86, 12.391, 10.58], [-3.488, 5.694, 10.572], [-4.255, 8.076, 11.12], [-11.489, 8.088, 11.119], [-1.138, 1.36, 11.131], [-8.566, 7.397, 11.283], [-15.834, 7.405, 11.274], [-1.309, 7.392, 11.276], [-6.364, 9.95, 11.825], [-13.629, 9.928, 11.823], [-3.269, 3.241, 11.845], [-9.637, 10.838, 11.86], [0.712, 4.116, 11.829], [-6.543, 4.128, 11.859], [-11.576, 9.932, 12.079], [-1.219, 3.191, 12.073], [-4.308, 9.914, 12.075], [-8.253, 9.21, 12.155], [-15.528, 9.224, 12.135], [-5.156, 2.497, 12.177], [-3.198, 6.676, 12.301], [-10.481, 6.684, 12.308], [4.05, 6.648, 12.326], [-14.213, 6.262, 12.39], [0.336, 6.236, 12.374], [-6.907, 6.249, 12.395], [-11.864, 11.986, 12.856], [-1.492, 5.256, 12.918], [-8.734, 5.29, 12.932], [-12.254, 6.23, 13.134], [2.276, 6.162, 13.128], [-4.952, 6.192, 13.142], [-10.174, 8.636, 13.18], [0.211, 1.919, 13.167], [-2.929, 8.617, 13.152], [-7.278, 7.927, 13.456], [-14.605, 7.937, 13.475], [-0.024, 7.897, 13.435], [-8.739, 10.086, 16.017], [-8.39, 14.564, 15.323], [-12.25, 15.363, 15.698], [-12.097, 20.333, 15.688], [-16.01, 17.925, 15.668], [-18.627, 21.253, 15.298], [-4.705, 12.315, 15.862], [-6.018, 9.796, 19.574], [-6.25, 14.584, 19.58], [-10.497, 12.754, 19.366], [-10.521, 17.55, 19.283], [-14.886, 15.688, 19.562], [-15.118, 20.514, 19.313], [-19.306, 18.49, 19.296], [-8.357, 11.217, 23.235], [-8.496, 16.004, 23.235], [-12.8, 14.089, 23.235], [-12.939, 18.876, 23.235], [-17.244, 16.961, 23.235], [-17.382, 21.748, 23.235], [-4.052, 13.131, 23.235], [-6.135, 9.78, 26.984], [-6.274, 14.568, 26.984], [-10.578, 12.653, 26.984], [-10.717, 17.44, 26.984], [-15.022, 15.525, 26.984], [-15.161, 20.312, 26.984], [-19.465, 18.397, 26.984]]}, "structure_relaxed_by_DFT": {"cell_angstrom": [[4.165, 6.702, 0.0], [-17.634, 6.702, 0.0], [0.0, 0.0, 32.484]], "elements": ["O", "O", "O", "O", "O", "O", "O", "O", "O", "O", "O", "O", "Hf", "Hf", "Hf", "Hf", "Hf", "Hf", "Hf", "Hf", "Hf", "Hf", "Hf", "Hf", "O", "O", "O", "O", "O", "O", "O", "O", "O", "O", "O", "O", "O", "O", "O", "O", "O", "O", "O", "O", "O", "O", "O", "O", "Hf", "Hf", "Hf", "Hf", "Hf", "Hf", "Hf", "Hf", "Hf", "Hf", "Hf", "Hf", "O", "O", "O", "O", "O", "O", "O", "O", "O", "O", "O", "O", "O", "O", "O", "O", "O", "O", "O", "O", "O", "O", "O", "O", "Hf", "Hf", "Hf", "Hf", "Hf", "Hf", "Hf", "Hf", "Hf", "Hf", "Hf", "Hf", "O", "O", "O", "O", "O", "O", "O", "O", "O", "O", "O", "O", "K", "K", "K", "K", "K", "K", "K", "K", "K", "K", "K", "K", "K", "K", "K", "K", "K", "K", "K", "K", "K", "K", "K", "K", "K", "K", "K", "K"], "positions_angstrom": [[-7.062, 10.242, 5.5], [-14.328, 10.242, 5.5], [-3.96, 3.54, 5.5], [-11.429, 9.566, 5.762], [-1.061, 2.864, 5.762], [-4.162, 9.566, 5.762], [-13.52, 5.406, 5.832], [1.013, 5.406, 5.832], [-6.254, 5.406, 5.832], [-12.822, 12.924, 6.024], [-2.454, 6.222, 6.024], [-9.721, 6.222, 6.024], [-11.572, 5.24, 6.432], [2.962, 5.24, 6.432], [-4.305, 5.24, 6.432], [-11.107, 11.533, 6.506], [-0.739, 4.831, 6.506], [-8.006, 4.831, 6.506], [-6.043, 9.004, 6.684], [-13.31, 9.004, 6.684], [-2.942, 2.302, 6.684], [-10.001, 8.27, 6.77], [0.366, 1.568, 6.77], [-2.735, 8.27, 6.77], [-4.638, 7.376, 7.08], [-11.905, 7.376, 7.08], [-1.537, 0.674, 7.08], [-7.951, 8.268, 7.152], [-15.217, 8.268, 7.152], [-0.684, 8.268, 7.152], [-9.922, 4.088, 7.614], [-13.024, 10.79, 7.614], [-2.656, 4.088, 7.614], [-10.074, 10.128, 7.744], [0.294, 3.426, 7.744], [-6.973, 3.426, 7.744], [-15.027, 5.786, 8.302], [-0.493, 5.786, 8.302], [-7.76, 5.786, 8.302], [-12.094, 5.121, 8.471], [2.439, 5.121, 8.471], [-4.828, 5.121, 8.471], [-9.937, 7.608, 8.705], [0.431, 0.906, 8.705], [-2.67, 7.608, 8.705], [-6.028, 8.54, 8.887], [-13.294, 8.54, 8.887], [-2.926, 1.838, 8.887], [-7.93, 7.572, 9.251], [-15.197, 7.572, 9.251], [-0.664, 7.572, 9.251], [-4.538, 7.081, 9.336], [-11.804, 7.081, 9.336], [2.729, 7.081, 9.336], [-9.787, 11.113, 9.484], [0.58, 4.411, 9.484], [-6.686, 4.411, 9.484], [-6.376, 10.612, 9.628], [-13.648, 10.604, 9.623], [-3.274, 3.901, 9.64], [-8.252, 9.649, 9.943], [-15.521, 9.645, 9.95], [-5.158, 2.938, 9.957], [-11.651, 10.624, 10.144], [-1.281, 3.931, 10.169], [-8.544, 3.951, 10.167], [-13.646, 6.368, 10.358], [0.884, 6.353, 10.357], [-6.384, 6.363, 10.354], [-10.762, 5.703, 10.554], [-13.858, 12.395, 10.536], [-3.498, 5.7, 10.538], [-4.218, 8.095, 11.068], [-11.429, 8.115, 11.054], [-1.106, 1.372, 11.086], [-8.532, 7.42, 11.245], [-15.787, 7.406, 11.234], [-1.27, 7.401, 11.229], [-6.34, 9.872, 11.672], [-13.614, 9.87, 11.693], [-3.254, 3.171, 11.688], [-9.65, 10.818, 11.763], [0.692, 4.08, 11.79], [-6.546, 4.113, 11.806], [-11.55, 9.926, 12.089], [-1.197, 3.158, 12.138], [-4.28, 9.9, 12.121], [-8.202, 9.235, 12.187], [-15.516, 9.208, 12.158], [-5.143, 2.487, 12.19], [-3.186, 6.677, 12.282], [-10.444, 6.705, 12.295], [4.065, 6.629, 12.311], [-14.195, 6.239, 12.394], [0.327, 6.204, 12.381], [-6.907, 6.235, 12.377], [-11.894, 11.979, 12.757], [-1.562, 5.304, 12.818], [-8.759, 5.319, 12.843], [-12.232, 6.265, 13.036], [2.289, 6.159, 13.047], [-4.942, 6.189, 13.078], [-10.154, 8.633, 13.157], [0.266, 1.842, 13.116], [-2.87, 8.589, 13.1], [-7.278, 7.89, 13.418], [-14.586, 7.912, 13.444], [-0.013, 7.876, 13.394], [-9.194, 9.791, 15.72], [-8.49, 14.426, 15.311], [-12.238, 15.197, 15.624], [-12.02, 20.658, 15.517], [-15.91, 18.192, 15.515], [-18.811, 21.229, 15.271], [-4.725, 11.922, 15.658], [-6.158, 9.748, 19.418], [-6.252, 14.451, 19.469], [-10.477, 12.704, 19.273], [-10.453, 17.723, 19.0], [-14.776, 15.879, 19.472], [-15.034, 20.644, 19.268], [-19.31, 18.48, 19.169], [-8.34, 11.212, 23.116], [-8.479, 15.999, 23.116], [-12.784, 14.084, 23.116], [-12.923, 18.871, 23.116], [-17.227, 16.956, 23.116], [-17.366, 21.743, 23.116], [-4.036, 13.126, 23.116], [-6.118, 9.776, 26.865], [-6.258, 14.563, 26.865], [-10.562, 12.648, 26.865], [-10.701, 17.435, 26.865], [-15.005, 15.52, 26.865], [-15.144, 20.307, 26.865], [-19.449, 18.392, 26.865]]}, "work_of_adhesion_is_capped": "The calculated work to part is larger than the metal's own work of cohesion, so the work of adhesion is the latter. The work to part is the interface's, and a margin of under about 0.1 J/m² doesn't settle which would break first.", "notes_on_the_results": {"warnings": ["The first layer's atoms have moved sideways against one another by 1.6 Å in rms, so that layer has turned or rearranged under the rest of the film, and the results are for that structure. In PET-MAD this placing takes 0.52 J/m² to part, against a median of 0.51 for all 16."]}, "run_times": ["search of a film's placings with PET-MAD (136 atoms): 129 s on 16 vCPUs (AMD EPYC).", "r²SCAN+rVV10 relaxation of a slab, 5 runs (28 to 136 atoms): 22 to 1,091 s each on 16 vCPUs (AMD EPYC, Intel Xeon).", "r²SCAN+rVV10 levels of a slab (136 atoms): 188 s on 16 vCPUs (AMD EPYC)."]}